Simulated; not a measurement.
{"formula": "SmNi2As2", "space_group": "I4/mmm", "property": "plasma frequency and Fermi velocity", "method": {"name": "r²SCAN", "program": "Our DFT code and BoltzTraP2 26.3.1", "known_error": "In our tests on 28 metals, its plasma frequencies missed the measured ones by 13% in the median and were mostly too high, most of all in the magnets Fe and FeSn, at 1.7 and 2.6 times the measured."}, "notes": ["BoltzTraP2 interpolated the bands from 556 irreducible k-points. The sums over the Fermi surface are at 300 K, without spin–orbit coupling. The plasma frequency is Drude's, unscreened. All electrons are taken to have one mean free path λ, which isn't calculated. Correlations that make electrons heavier are left out.", "The remaining notes are on the crystal's structure and ground state.", "A real form can lie above another if it is made at high pressure or temperature. DFT can also misrank two forms, as r²SCAN puts rutile above anatase, and hcp Co above bcc.", "Sm is calculated as trivalent, with its 4f electrons held in the core, so their moment and levels are left out. Its PAW file is pslibrary's, regenerated with an added f projector that was set by agreement with VASP."], "caution": "The crystal's structure or ground state is in some doubt; see the notes after the results.", "values": {"plasma_frequency_eV": 4.41, "rms_fermi_velocity_1e5_m_per_s": 5.95, "resistivity_times_mean_free_path_1e-16_ohm_m2": 15.4, "lowest_plasma_frequency_eV": 4.15, "highest_plasma_frequency_eV": 4.88, "resistivity_times_mean_free_path_along_best_axis_1e-16_ohm_m2": 12.5, "resistivity_times_mean_free_path_along_worst_axis_1e-16_ohm_m2": 17.4}, "structure": {"cell": {"a": 4.052, "c": 9.911}, "sites": [["Sm", "2a", 0, 0, 0], ["Ni", "4d", 0, 0.5, 0.25], ["As", "4e", 0, 0, 0.3683]], "relaxed_in": "r²SCAN", "starting_structure": "a calculated one from the Materials Project"}, "ground_state": {"method": "r²SCAN", "program": "our DFT code", "energy_above_hull_meV_per_atom": 30, "magnetic_order_without_4f_moments": "none"}, "notes_on_the_results": {"notes": ["The plasma frequency is 4.15 eV in the ab plane and 4.88 along c, with a root mean square of 4.41. On their own k-mesh, these sums have 0.34 states per eV and atom at the Fermi level.", "The resistivity times λ is 17.4 × 10⁻¹⁶ Ω m² in the ab plane and 12.5 along c, with a harmonic mean of 15.4.", "The remaining notes are on the crystal's structure and ground state.", "Another structure of this formula, one from the Materials Project in space group P4/nmm, lies 24 meV per atom below the crystal."]}, "run_times": {"this_property": ["Our DFT code, r²SCAN single point with band energies, 4 runs (5 atoms, 576 k-points): from 14 s (bands at 89 k-points) to 21 s (bands at 320 k-points) on 4 vCPUs (Intel Xeon), summing to 76 s.", "Our DFT code, r²SCAN single point with band energies (5 atoms, 576 k-points, bands at 556 k-points): 13 s on 16 vCPUs (Intel Xeon).", "BoltzTraP2, band interpolation and Boltzmann transport, 3 runs (5 atoms, 4 bands): from 6 s (89 irreducible k-points) to 13 s (264 irreducible k-points) on 4 vCPUs, summing to 30 s.", "Together these used 11 vCPU-minutes."]}}